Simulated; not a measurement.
{"film": "amorphous Ga–Zn oxide (Ga:Zn = 1:2)", "defect": "one H in an oxygen vacancy", "method": "Plane-wave PAW DFT in VASP 6.6.1, with the potentials In_d, Ga_d_GW, Zn, O and H, at 450 eV, in a periodic amorphous cell of about 72 metal atoms, made self-consistent at the one k-point (¼, ¼, ¼). Each run begins with a rough one in PBEsol, which in a charged cell gives a BRMIX warning, as it starts from neutral atoms. Every run is a single point at a structure that r²SCAN relaxed in our DFT code, in a cell that a learned potential had quenched. A defect's structure is a minimum from a search about one site. It needn't be the lowest there, nor its charge the stable one. The cell has one defect for about 100 O, and a uniform background cancels any charge. Its O are matched to the perfect film's by the least movement, which also names any vacant site, and a distance from the defect is from the nearest of that site and its H. r²SCAN and LAK are meta-GGAs, and HSE06 is a screened hybrid. A shift is a core electron's binding energy, as XPS sees it, less its element's mean in the perfect cell. An initial-state shift has no hole, and is that of the depth of r²SCAN's 1s level, for the metals too. A shift with the hole comes from the cost in total energy of taking an electron from one atom's O 1s, In 3d, Ga 2p or Zn 2p shell and out of the cell, while the valence electrons relax, without spin, and the atoms and the other core electrons are held. That cost less the 1s level's depth is set against its mean over eight O, or two atoms of that metal, drawn at random from the perfect cell, and the difference is added to the initial-state shift. A defect's cell is aligned with the perfect one on the levels of the half of the atoms that lie furthest from the defect. The atoms described are any hydroxyl's O, the nearest metal to any H on metal and, where electrons are trapped, the nearby metal or pair of metals whose spheres gain most s electrons in r²SCAN. Beside an H, those must also match the metals that hold the electrons in our DFT code. If that leaves no O or no metal, the most changed one is added, which is that within 4 Å whose 1s level the defect moves most, up or down. In, Ga and Zn count as bonded to O within 2.65, 2.35 and 2.5 Å, and to H within 2.45, 2.2 and 2.25, and H to O within 1.3.", "film's_making": "The film is modelled by 7 cubic, periodic and stoichiometric cells of 156 atoms, with no surface and no hydrogen of their own. A learned potential cooled each from a melt, at 30 K/ps from 1,900 to 700 K, at no pressure. Most compositions were cooled more slowly, but those like this one then tend to crystallise. 1 more of this film's cells was dropped for beginning to crystallise. r²SCAN relaxed the cells to zero pressure, though a cube keeps a shear stress of about 1 GPa, and aged them: it put a vacancy (neutral, and +2) or a proton at each O, or a hydride beside each metal atom, relaxed, undid that and relaxed again, and kept any form that was over 0.04 eV lower with no O–O or metal–metal bond. A wider search can still find lower ones. A sputtered or ALD film isn't made so, and its structure may differ.", "known_errors": "An initial-state shift can have the wrong sign beside a defect: in our first 450 or so defects, r²SCAN's hole added 0.4 to 1.0 eV at a hydroxyl, and took 0.3 to 1.0 eV from a metal with trapped electrons, 0.2 ± 0.1 from a hydride's metal and 0.1 ± 0.2 from an O beside a vacancy. Beside a charged defect that was alone, with no free carriers, the shifts would be roughly 0.2 eV higher for each positive charge and lower for each negative one, which can be 100% of them, and that isn't added. The few drawn atoms leave the zero of the shifts with a hole unsure by about 0.04 eV, or 8% of a shift of 0.5 eV. In five defects' cells, a cutoff of 600 eV or four k-points moved r²SCAN's shifts by at most 0.01 eV, or 2% of their mean size. Between gases, such shifts were within about 5% of those of PySCF with all electrons, though each metal had only two or three gases. No larger cell was tried, and no second code has repeated a film.", "lab_check": "Against hydroxyls' measured O 1s shifts in eight crystalline hydroxides and oxyhydroxides, r²SCAN's were 14% (0.16 eV) off on average, mostly too small, which passes our bar of 25%. LAK's and HSE06's were 12% off. In amorphous InGaZnO₄, ZnGa₂O₄ and ZnAl₂O₄, seven separations of O 1s from a metal's line, less the same in that metal's own oxide, were 92% (0.23 eV) off in r²SCAN, which misses that bar, though the sources themselves scatter by 0.1 to 0.3 eV. The shifts of metal–metal bonds in GaSe and InSe had the right sign and were 33% too small, but are too few for a test. No shift at a vacancy or a hydride was checked.", "series": "XPS shifts: single H atoms in oxygen vacancies in amorphous Ga–Zn oxide (Ga:Zn = 1:2)", "cell": {"name": "cell 7, site 122", "atoms_with_no_defect": "Ga24 Zn48 O84", "side_Å": 12.62, "film's_density_g/cm³": 5.14}, "charge": "−1", "hydrogen_is": "H on metal", "metals_about_the_vacant_site_in_the_perfect_film": "Ga3", "atoms_within_4_Å_of_the_defect_or_described_below,_by_their_numbers_in_this_cell,_xyz_in_Å": "the vacant site: -1.71 -0.94 0.42; H 155: 0.00 0.00 0.00; Ga 11: -1.66 -0.96 1.90; Ga 18: -0.58 -0.73 -1.23; O 141: -2.44 -1.19 -1.26; Ga 20: -3.24 0.10 0.20; Zn 43: -3.04 -2.87 -0.47; O 109: -0.27 -2.15 2.14; Zn 59: -1.03 2.34 0.83; O 98: -1.13 1.08 2.29; O 150: 0.49 -2.21 -1.67; O 87: -2.39 1.70 -0.31; O 147: -0.30 0.07 -2.86; O 140: 0.42 3.02 -0.35; O 94: -2.49 -0.85 3.60; O 111: 1.78 1.71 2.16; Zn 47: 2.99 0.38 1.39; O 110: -4.34 0.65 1.71; O 78: -4.45 -2.92 0.93; O 82: -1.96 -4.37 0.93; O 90: 3.44 0.33 -0.50; O 129: -4.62 0.40 -1.17; Zn 54: -3.02 0.91 3.20; Zn 24: -0.21 -4.02 1.72; Ga 21: 0.35 1.51 3.33; Zn 68: -3.68 -0.42 -2.65; Ga 15: 0.72 3.03 -2.14; O 128: 2.76 -1.34 2.30; Zn 32: 0.91 -1.32 -3.51; Zn 66: 1.10 -1.57 3.36; Zn 52: 2.08 3.21 1.02; Ga 13: 1.55 -3.50 -1.05", "about_this_form": ["In r²SCAN this form's highest filled level lies over the conduction edge or within 0.3 eV of it, so in a larger cell the band may take its electrons.", "The perfect film here is a lower form of the cell, to which the search for this defect led, though the drawn atoms are the first form's.", "Its H is bonded as at charge +1, and metals nearby trap the two further electrons. Except in Ga-rich films with no In, such forms nearly always lie over their site's form at +1 in HSE06, even with the Fermi level at the conduction edge."], "atoms": [{"line": "O 1s of atom 98", "is": "the most changed O within 4 Å", "neighbours_(and_how_many_O_each_metal_has)": "Ga at 1.86 Å (4 O), Zn at 1.93 Å (4 O), Zn at 2.10 Å (4 O), Ga at 2.14 Å (3 O)", "from_the_defect_Å": 2.77, "in_the_perfect_film": "Ga at 1.88 Å (4 O), Ga at 1.96 Å (4 O), Zn at 1.97 Å (4 O), Zn at 2.16 Å (4 O)", "moved_from_there_Å": 0.16, "initial-state_shift_in_r²SCAN_eV": -0.31, "of_which_the_change_from_the_perfect_film_eV": -0.49, "shift_with_the_hole_eV": {"r²SCAN": -0.4, "LAK": -0.42, "HSE06": -0.46}}, {"line": "Ga 2p of atom 18", "is": "the nearest metal to an H on metal", "neighbours": "O at 1.84, 1.88 and 1.91 Å; H at 1.54 Å; nearest metal Zn at 2.79 Å", "from_the_defect_Å": 1.54, "in_the_perfect_film": "O at 1.83, 1.86, 1.87 and 1.93 Å; nearest metal Ga at 2.82 Å", "moved_from_there_Å": 0.73, "initial-state_shift_in_r²SCAN_eV": -0.32, "of_which_the_change_from_the_perfect_film_eV": -0.67, "shift_with_the_hole_eV": {"r²SCAN": -0.46, "LAK": -0.47, "HSE06": -0.55}}, {"line": "Ga 2p of atom 11", "is": "a metal with a share of the trapped electrons", "neighbours": "O at 1.84, 1.88 and 2.14 Å; nearest metal Ga at 2.56 Å", "from_the_defect_Å": 1.49, "in_the_perfect_film": "O at 1.80, 1.83, 1.83 and 1.96 Å; nearest metal Zn at 2.73 Å", "moved_from_there_Å": 0.56, "s_electrons_gained_in_r²SCAN": 0.14, "initial-state_shift_in_r²SCAN_eV": -0.48, "of_which_the_change_from_the_perfect_film_eV": -0.23, "shift_with_the_hole_eV": {"r²SCAN": -1.07, "LAK": -1.08, "HSE06": -1.18}}, {"line": "Ga 2p of atom 20", "is": "a metal with a share of the trapped electrons", "neighbours": "O at 1.88, 1.94, 1.96 and 2.11 Å; nearest metal Ga at 2.56 Å", "from_the_defect_Å": 1.87, "in_the_perfect_film": "O at 1.85, 1.87, 1.96, 1.99 and 2.10 Å; nearest metal Ga at 2.82 Å", "moved_from_there_Å": 0.3, "s_electrons_gained_in_r²SCAN": 0.07, "initial-state_shift_in_r²SCAN_eV": -0.35, "of_which_the_change_from_the_perfect_film_eV": -0.31, "shift_with_the_hole_eV": {"r²SCAN": -0.88, "LAK": -0.88, "HSE06": -0.98}}], "other_atoms_within_4_Å": {"columns": "the atom (and its neighbours), its distance from the defect in Å, its initial-state shift in r²SCAN, and the change in that from the perfect film, in eV", "rows": ["O 141 (Ga2Zn2) 1.85 0.01 -0.18", "Zn 43 (4 O, was 3 O) 2.51 0.23 -0.35", "O 109 (GaZn2) 2.55 -0.70 -0.20", "Zn 59 (4 O) 2.68 -0.37 -0.20", "O 150 (Ga2Zn) 2.82 -0.32 -0.42", "O 87 (GaZn2) 2.82 -0.63 0.07", "O 147 (GaZn2) 2.88 -0.76 -0.36", "O 140 (GaZn3) 3.07 0.14 0.05", "O 94 (GaZn2) 3.27 -1.02 -0.43", "O 111 (GaZn2) 3.28 -0.18 -0.13", "Zn 47 (4 O) 3.32 -0.22 -0.10", "O 110 (GaZn3) 3.34 -0.37 -0.46", "O 78 (GaZn2) 3.42 -0.30 -0.29", "O 82 (GaZn3, was GaZn2) 3.48 -0.13 0.30", "O 90 (GaZn2) 3.50 -0.21 -0.09", "O 129 (GaZn2, was GaZn3) 3.58 -0.56 -0.28", "Zn 54 (4 O) 3.59 -0.06 -0.38", "Zn 24 (4 O) 3.67 -0.26 0.08", "Ga 21 (4 O) 3.67 -0.35 -0.28", "Zn 68 (4 O) 3.68 -0.25 -0.06", "Ga 15 (4 O) 3.78 0.13 0.08", "O 128 (Zn4) 3.83 -0.11 -0.15", "Zn 32 (5 O) 3.86 -0.43 -0.31", "Zn 66 (4 O) 3.87 -0.92 -0.22", "Zn 52 (4 O) 3.96 0.06 0.04", "Ga 13 (4 O) 3.97 0.32 -0.19"]}, "initial-state_shifts_in_r²SCAN_of_the_cell's_83_O": {"mean_change_from_the_perfect_film_of_the_15_within_4_Å_eV": -0.2, "greatest_eV": {"here": 0.75, "at_the_same_sites_in_the_perfect_film": 0.85}, "number_over_+0.8_eV": {"here": 0, "at_the_same_sites_in_the_perfect_film": 2}}, "rough_addition_to_the_shifts_beside_the_defect_if_it_were_alone,_with_no_background_or_free_carriers,_as_a_point_charge_in_the_film's_calculated_static_permittivity_eV": -0.25, "mean_seconds_for_one_hole_on_16_vCPUs,_with_the_last_two_starting_from_r²SCAN's_orbitals": {"the start in PBEsol": 248, "r²SCAN": 336, "LAK": 341, "HSE06": 2738}, "run_times": ["r²SCAN ground state, with core levels and field gradients, in VASP, 2 runs (156 atoms): 475 to 617 s each on 16 vCPUs (AMD EPYC).", "single points with a core hole in r²SCAN, then LAK, then HSE06, in VASP, 4 runs (156 atoms): 3,195 to 4,182 s each on 16 vCPUs (AMD EPYC).", "LAK ground state, with core levels and field gradients, in VASP (156 atoms): 487 s on 16 vCPUs (Intel Xeon).", "HSE06 ground state, with core levels and field gradients, in VASP (156 atoms): 2,846 s on 16 vCPUs (AMD EPYC)."]}